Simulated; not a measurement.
{"formula": "HfTi3C4", "space_group": "Pm-3m", "property": "band gap", "method": {"name": "HSE06, without phonons or spin–orbit coupling", "program": "dft", "known_error": "In our tests HSE06 closed several narrow gaps, of up to 0.3 eV, and an optical one of 0.75 eV. A zero can also be false where the real crystal has a lower symmetry."}, "structure": {"cell": {"a": 4.419}, "sites": [["Hf", "1a", 0, 0, 0], ["Ti", "3c", 0, 0.5, 0.5], ["C", "1b", 0.5, 0.5, 0.5], ["C", "3d", 0.5, 0, 0]], "relaxed_in": "r²SCAN", "starting_structure": "a calculated one from the Alexandria database"}, "values": {"band_gap_eV": 0.0}, "ground_state": {"method": "r²SCAN", "program": "dft", "energy_above_hull_meV_per_atom": 54, "band_gap_eV": 0.0, "band_gap_with_spin_orbit_eV": 0.0, "magnetic_order": "none"}, "run_times": {"this_property": ["HSE06 single point with band energies (8 atoms, 256 k-points, bands at 4 k-points): 63 s on 16 vCPUs (AMD EPYC)."]}}